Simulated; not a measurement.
{"material": "amorphous SiO₂/largely crystalline HfO₂ with an oxide layer of 75% Tb and 25% Sc", "family": "dipole layers between amorphous silica and largely crystalline hafnia", "design": {"dopant": "Sc", "codopant": "Tb", "share": 75}, "added_cations_1e14_per_cm2": {"Sc": 1.81, "Tb": 5.44}, "method": "Learned potentials made this structure. NEP89 quenched the two films, and PET-MAD relaxed them, and then, with every mass set to 25 u, melted the middle of the stack at 5000 K, held it at 3200 K for 4.5 ps, cooled it to 1400 K in 9 ps and then to 100 K, and relaxed it. r²SCAN in our DFT code at 500 eV (PAW, Γ point, dipole correction) then relaxed it for up to 12 steps, towards 0.12 eV/Å. Atoms tagged 0 stayed where the potentials put them, and those tagged 2 moved as one body. The undoped stacks' and crystalline oxides' values were calculated beforehand in our DFT code, with the same PAW files. A threshold shift is the vacuum step of a blank, which is the same stack with a layer of HfO₂, less this stack's. The learned potential is poor for open 4f shells, so it melted Y in place of Tb, and only the DFT relaxation tells the two apart. There Tb is trivalent, with its 4f electrons held in the core, so their levels are left out of the gap.", "check_against_measurements": "This method missed its check: for six elements, differences between mean shifts were 0.32 V off, where 0.25 was allowed and predicting no change gives 0.44. That supports a large change's direction, and not its size. The other quantities are unchecked. Measured with Sc alone, in other stacks: −0.05 V for a whole film of its oxide, with fixed charge taken out (Adachi et al., ECS Transactions 11(4), 157, 2007). No measured shift was compared for Tb.", "limits": "There is no silicon channel, gate metal or fixed charge, and the layer was put at the interface by hand. The potentials have no explicit long-range electrostatics. PET-MAD's energies favour large dipoles more than r²SCAN's do, so it probably exaggerates differences between layers. The slab's free faces can set its gap. The melt's height is fixed by an assumed volume for each oxide, which the added thickness mostly repeats.", "note": "This is one small glass. Its step scatters from glass to glass by 0.6 to 1.2 V, depending on the layer, so only the mean of many is a prediction. A state's shares are as our DFT code divides it among the atoms, and another division would give other shares.", "caution": "Some of these results are doubtful; see the notes after them.", "zero_of_the_shifts": "The blank only adds HfO₂ to HfO₂, which should shift nothing, yet its vacuum step lies 0.26 ± 0.05 V from that of the stack with no layer, for an unknown cause. So the zero of these shifts is unsure by about that much, and those from the blank were mostly more negative than the measured ones. This layer's mean shift is negative from the blank and positive from the stack with no layer, so the calculation doesn't show which way it moves a threshold.", "threshold_shift_of_all_cells_V": {"mean": -0.254, "standard_error": 0.078, "cells": 127, "mean_from_the_stack_with_no_layer": 0.014}, "r2SCAN": {"vacuum_step_hafnia_less_silica_eV": -0.766, "slab_gap_eV": 3.96, "highest_filled_state_shares": {"O": 0.95, "Si": 0.0, "Hf": 0.05, "Sc": 0.0, "Tb": 0.0}, "lowest_empty_state_shares": {"O": 0.47, "Si": 0.01, "Hf": 0.46, "Sc": 0.0, "Tb": 0.06}, "threshold_shift_V": -0.261, "largest_force_left_eV_per_angstrom": 0.103, "dopants": {"Sc": {"effective_coordination_number": 4.72, "oxygen_bond_angstrom": 2.054, "share_of_its_oxygens_on_Si": 0.45, "share_of_its_oxygens_on_Hf": 0.45}, "Tb": {"effective_coordination_number": 5.38, "oxygen_bond_angstrom": 2.281, "share_of_its_oxygens_on_Si": 0.44, "share_of_its_oxygens_on_Hf": 0.6}}, "Si_O_Si_bridges": 41, "oxygens_on_one_Si": 14, "O_O_bonds": 0}, "structure_from_the_learned_potentials": {"cell_angstrom": [10.5, 10.5, 29.0], "elements": "O Si O Si O O O O O O Si O Si O O O O Si O Si O O O Si O O Si O O O O Si Si Si O O Si O Si O O O O O O O Si Si Si O Si O Si Si O Si O O O O Si O Si Si O O O O O O Si O O Hf O O O O O O O Hf O O Hf O O Hf Hf Hf Hf O O O O O Hf O O O O O Hf O Hf Hf Hf O Hf O Hf Hf O O O Hf O Hf Hf O O O O Hf O O O O O O Hf O O Hf O O Hf O O Hf Hf O O O O Sc Tb O Tb O Tb O Tb O O O O O Sc O O Tb O Tb", "tags": "10001100010110110101101110011001111100011100111000100111100001000000010011211212221112221112221121211221212112211211211221221222211222112112221111111111111111111111", "positions_angstrom": [[0.918, 3.11, 10.272], [8.499, 0.38, 6.392], [6.005, 5.307, 7.984], [9.253, 5.872, 6.927], [6.021, 2.477, 11.878], [7.041, 3.542, 9.776], [2.183, 1.842, 8.173], [8.112, 10.235, 7.835], [0.698, 2.908, 6.252], [6.393, 9.038, 9.471], [9.8, 2.844, 7.099], [10.162, 5.658, 10.186], [0.96, 1.837, 9.285], [5.594, 0.103, 7.366], [3.229, 3.603, 12.212], [0.268, 4.508, 12.429], [1.512, 9.627, 7.841], [6.96, 8.475, 10.92], [10.091, 1.973, 8.436], [9.391, 7.02, 9.77], [4.477, 4.224, 9.867], [7.318, 10.379, 5.38], [6.694, 1.046, 9.668], [3.613, 4.786, 11.144], [8.529, 1.791, 11.535], [7.854, 5.862, 6.095], [1.434, 7.113, 6.078], [7.924, 9.538, 11.643], [2.536, 8.601, 9.832], [1.994, 0.681, 5.812], [9.397, 4.352, 7.466], [1.15, 9.241, 10.405], [10.203, 6.923, 16.461], [3.311, 3.531, 13.846], [5.452, 6.712, 14.277], [5.728, 8.105, 11.94], [5.011, 2.874, 6.177], [5.503, 6.865, 5.877], [4.252, 7.87, 5.885], [7.984, 7.214, 10.565], [1.02, 9.253, 11.985], [0.839, 0.396, 10.128], [9.069, 6.907, 8.19], [4.816, 9.271, 5.169], [10.32, 8.398, 9.937], [4.358, 5.972, 11.941], [6.178, 2.941, 13.414], [2.5, 8.381, 8.233], [2.096, 2.129, 6.568], [8.59, 2.023, 6.37], [4.712, 7.247, 12.918], [5.71, 4.23, 5.596], [5.738, 3.947, 8.86], [0.723, 4.634, 10.897], [6.406, 1.583, 14.311], [7.16, 2.19, 10.72], [2.173, 5.335, 10.629], [1.685, 7.072, 7.697], [0.053, 6.23, 5.959], [9.991, 10.393, 6.086], [1.025, 9.971, 6.311], [4.941, 3.75, 14.08], [6.66, 10.376, 8.547], [6.28, 5.552, 6.383], [3.852, 8.416, 7.351], [5.303, 1.534, 5.295], [3.381, 3.003, 6.143], [5.571, 2.79, 7.722], [1.128, 8.597, 5.483], [2.502, 4.765, 14.58], [5.718, 0.02, 5.742], [2.946, 6.941, 5.392], [8.269, 2.014, 18.76], [6.67, 1.295, 19.79], [6.462, 9.274, 22.011], [4.632, 8.096, 19.778], [0.927, 7.005, 15.324], [6.459, 4.027, 22.013], [9.98, 0.056, 13.615], [8.212, 3.701, 23.824], [8.212, 8.952, 23.824], [4.71, 5.141, 22.306], [1.663, 10.073, 16.012], [1.428, 0.082, 20.089], [1.281, 9.523, 18.06], [9.96, 9.275, 22.008], [1.218, 1.259, 23.771], [8.21, 10.39, 22.298], [1.347, 4.189, 18.398], [2.929, 1.312, 19.779], [9.788, 1.996, 17.2], [9.964, 1.3, 21.817], [4.712, 1.259, 23.77], [2.958, 4.028, 22.013], [0.154, 6.041, 17.775], [10.237, 0.242, 18.045], [4.712, 10.389, 22.299], [4.487, 2.532, 17.047], [1.209, 3.699, 23.831], [8.375, 5.274, 20.142], [1.161, 7.938, 19.484], [6.461, 6.551, 21.822], [2.96, 7.805, 23.403], [4.701, 0.008, 16.201], [2.96, 2.552, 23.398], [4.675, 4.287, 18.164], [9.961, 2.554, 23.399], [1.162, 5.304, 20.142], [7.82, 3.989, 18.62], [1.206, 8.952, 23.825], [1.211, 5.14, 22.306], [10.032, 6.686, 19.736], [2.977, 0.212, 18.109], [2.963, 1.305, 21.811], [6.044, 3.198, 19.355], [3.031, 6.886, 19.545], [4.706, 3.699, 23.827], [6.426, 6.994, 19.583], [4.736, 9.469, 18.056], [9.964, 4.024, 22.012], [8.204, 1.262, 23.768], [4.728, 0.341, 20.047], [1.217, 6.512, 23.775], [1.209, 10.391, 22.298], [7.978, 10.357, 20.198], [2.965, 6.555, 21.819], [2.959, 9.279, 22.016], [9.96, 6.551, 21.821], [8.212, 6.511, 23.777], [8.244, 0.915, 16.206], [6.141, 1.521, 16.348], [6.459, 1.302, 21.812], [4.712, 8.949, 23.824], [6.462, 7.803, 23.403], [2.948, 3.239, 19.265], [6.356, 0.353, 18.034], [9.961, 7.807, 23.4], [4.615, 5.534, 19.988], [8.388, 7.762, 19.487], [6.459, 2.554, 23.396], [8.213, 5.141, 22.304], [4.711, 6.508, 23.781], [2.842, 5.497, 17.94], [6.545, 5.563, 18.211], [4.848, 5.264, 16.422], [2.915, 1.245, 16.225], [1.269, 9.104, 14.142], [3.161, 8.099, 17.638], [6.781, 5.3, 15.406], [2.84, 2.125, 14.442], [3.416, 6.608, 15.658], [6.365, 8.273, 17.926], [8.29, 9.585, 18.134], [9.033, 6.097, 15.668], [3.341, 7.905, 13.613], [7.108, 3.452, 16.711], [9.984, 2.933, 15.334], [1.365, 2.45, 17.278], [9.57, 10.48, 11.716], [7.488, 3.838, 13.76], [9.987, 8.396, 17.084], [8.695, 1.714, 14.151], [9.847, 3.766, 18.219], [0.24, 4.774, 14.462]]}, "structure_after_r2SCAN": {"cell_angstrom": [10.5, 10.5, 29.0], "elements": "O Si O Si O O O O O O Si O Si O O O O Si O Si O O O Si O O Si O O O O Si Si Si O O Si O Si O O O O O O O Si Si Si O Si O Si Si O Si O O O O Si O Si Si O O O O O O Si O O Hf O O O O O O O Hf O O Hf O O Hf Hf Hf Hf O O O O O Hf O O O O O Hf O Hf Hf Hf O Hf O Hf Hf O O O Hf O Hf Hf O O O O Hf O O O O O O Hf O O Hf O O Hf O O Hf Hf O O O O Sc Tb O Tb O Tb O Tb O O O O O Sc O O Tb O Tb", "tags": "10001100010110110101101110011001111100011100111000100111100001000000010011211212221112221112221121211221212112211211211221221222211222112112221111111111111111111111", "positions_angstrom": [[0.976, 3.114, 10.238], [8.499, 0.38, 6.392], [6.005, 5.307, 7.984], [9.253, 5.872, 6.927], [6.167, 2.593, 11.813], [7.099, 3.557, 9.68], [2.183, 1.842, 8.173], [8.112, 10.235, 7.835], [0.698, 2.908, 6.252], [6.443, 9.02, 9.418], [9.8, 2.844, 7.099], [10.174, 5.636, 10.173], [0.966, 1.83, 9.273], [5.594, 0.103, 7.366], [3.368, 3.741, 12.178], [0.344, 4.45, 12.389], [1.512, 9.627, 7.841], [7.062, 8.527, 10.86], [10.091, 1.973, 8.436], [9.421, 7.006, 9.757], [4.495, 4.268, 9.843], [7.318, 10.379, 5.38], [6.691, 1.047, 9.668], [3.66, 4.905, 11.09], [8.655, 1.867, 11.39], [7.854, 5.862, 6.095], [1.434, 7.113, 6.078], [8.039, 9.583, 11.559], [2.562, 8.604, 9.826], [1.994, 0.681, 5.812], [9.397, 4.352, 7.466], [1.155, 9.215, 10.38], [10.594, 7.19, 16.312], [3.6, 3.69, 13.786], [5.611, 6.871, 14.114], [5.799, 8.254, 11.834], [5.011, 2.874, 6.177], [5.503, 6.865, 5.877], [4.252, 7.87, 5.885], [8.034, 7.218, 10.573], [1.006, 9.197, 11.95], [0.857, 0.387, 10.113], [9.069, 6.907, 8.19], [4.816, 9.271, 5.169], [10.362, 8.364, 9.868], [4.385, 6.144, 11.815], [6.476, 3.157, 13.289], [2.5, 8.381, 8.233], [2.096, 2.129, 6.568], [8.59, 2.023, 6.37], [4.815, 7.398, 12.794], [5.71, 4.23, 5.596], [5.738, 3.947, 8.86], [0.764, 4.628, 10.854], [6.858, 1.841, 14.188], [7.249, 2.226, 10.637], [2.19, 5.379, 10.584], [1.685, 7.072, 7.697], [0.053, 6.23, 5.959], [9.991, 10.393, 6.086], [1.025, 9.971, 6.311], [5.221, 3.916, 13.966], [6.66, 10.376, 8.547], [6.28, 5.552, 6.383], [3.852, 8.416, 7.351], [5.303, 1.534, 5.295], [3.381, 3.003, 6.143], [5.571, 2.79, 7.722], [1.128, 8.597, 5.483], [2.829, 4.938, 14.531], [5.718, 0.02, 5.742], [2.946, 6.941, 5.392], [8.718, 2.285, 18.47], [7.158, 1.59, 19.587], [6.996, 9.628, 21.8], [5.154, 8.387, 19.557], [1.311, 7.255, 15.178], [6.993, 4.382, 21.801], [10.272, 0.349, 13.496], [8.746, 4.056, 23.612], [8.746, 9.307, 23.613], [5.244, 5.496, 22.095], [2.113, 10.343, 15.911], [1.948, 0.412, 19.893], [1.779, 9.816, 17.95], [10.494, 9.63, 21.796], [1.752, 1.613, 23.56], [8.744, 10.745, 22.087], [1.844, 4.456, 18.26], [3.463, 1.621, 19.562], [10.314, 2.238, 17.065], [10.498, 1.655, 21.606], [5.246, 1.613, 23.559], [3.492, 4.383, 21.802], [0.579, 6.29, 17.592], [10.717, 0.489, 17.913], [5.246, 10.744, 22.088], [4.988, 2.732, 16.968], [1.743, 4.053, 23.62], [8.864, 5.589, 19.909], [1.664, 8.215, 19.303], [6.995, 6.906, 21.61], [3.494, 8.159, 23.191], [5.202, 0.253, 15.997], [3.494, 2.907, 23.187], [5.155, 4.532, 18.013], [10.495, 2.909, 23.188], [1.679, 5.619, 19.95], [8.328, 4.286, 18.373], [1.74, 9.307, 23.614], [1.745, 5.494, 22.094], [10.509, 6.994, 19.541], [3.523, 0.416, 17.967], [3.497, 1.66, 21.599], [6.592, 3.524, 19.18], [3.537, 7.176, 19.353], [5.24, 4.054, 23.615], [6.947, 7.257, 19.347], [5.248, 9.683, 17.812], [10.498, 4.379, 21.801], [8.738, 1.617, 23.557], [5.248, 0.676, 19.89], [1.751, 6.866, 23.563], [1.743, 10.746, 22.086], [8.504, 10.705, 19.992], [3.499, 6.91, 21.607], [3.493, 9.634, 21.805], [10.494, 6.905, 21.61], [8.746, 6.865, 23.565], [8.75, 1.201, 16.024], [6.662, 1.777, 16.207], [6.993, 1.656, 21.601], [5.246, 9.303, 23.613], [6.996, 8.157, 23.192], [3.485, 3.571, 19.132], [6.825, 0.583, 17.865], [10.495, 8.162, 23.189], [5.153, 5.843, 19.774], [8.881, 8.083, 19.306], [6.993, 2.908, 23.185], [8.747, 5.495, 22.092], [5.245, 6.863, 23.569], [3.297, 5.774, 17.764], [7.074, 5.847, 17.939], [5.26, 5.463, 16.273], [3.423, 1.446, 16.109], [1.567, 9.336, 14.078], [3.64, 8.334, 17.447], [7.155, 5.591, 15.228], [3.156, 2.272, 14.346], [3.757, 6.82, 15.575], [6.872, 8.496, 17.67], [8.769, 9.885, 17.925], [9.413, 6.388, 15.515], [3.506, 8.118, 13.501], [7.574, 3.727, 16.467], [10.472, 3.255, 15.257], [1.905, 2.642, 17.235], [9.666, 10.567, 11.68], [7.749, 4.134, 13.528], [10.438, 8.672, 16.9], [9.142, 2.135, 13.984], [10.369, 3.998, 18.102], [0.609, 5.084, 14.353]]}, "notes_on_the_results": {"known_limit": "Where our DFT code holds a lanthanide's 4f shell in the core, it uses pslibrary's PAW files with an added f projector. That projector was set by agreement with VASP, so a repeat in VASP isn't wholly independent. "}, "run_times": ["melt and quench of 2 cells with the learned potential PET-MAD, 64 runs (164 atoms): 1,965 to 4,419 s each on 4 vCPUs (AMD EPYC, Intel Xeon).", "r²SCAN relaxation in our DFT code, 128 runs (164 atoms): 109 to 863 s each on 16 vCPUs (AMD EPYC, Intel Xeon).", "HSE06 single point in our DFT code, 4 runs (164 atoms): 542 to 845 s each on 16 vCPUs (AMD EPYC, Intel Xeon)."]}